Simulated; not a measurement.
{"formula": "Mn2CrTe4", "space_group": "Imma", "property": "Bader charges", "method": {"name": "r²SCAN+rVV10, with Bader's analysis of the density", "program": "our DFT code", "known_error": "In our tests on over 100 crystals, our DFT code's and VASP's mean charges of an element differed by 0.01 e in the median, and by about 0.3 e at most, in perchlorates, where our DFT code's match a calculation with all the electrons."}, "notes": ["Sites are numbered by element in the order of the structure's list, and are given only where an element's atoms differ by 0.05 e or more.", "A Bader charge is not an oxidation state: in a salt it's usually smaller, and in an alloy it also counts how the atoms share the space.", "Our own script averages the atoms' charges, and gives any maximum of the density on a bond between two like atoms of a non-metal or metalloid to those atoms.", "Electrons between the atoms, as in an electride, count as an atom's unless the density has a maximum there.", "The values leave out spin–orbit coupling.", "The remaining notes are on the crystal's structure and ground state.", "r²SCAN+rVV10 can give a metal moments that are too large, or that the real one lacks, and can choose the wrong order."], "caution": "The crystal's structure or ground state is in some doubt; see the notes after the results.", "structure": {"cell": {"a": 7.969, "b": 8.003, "c": 11.215}, "sites": [["Mn", "4a", 0, 0, 0], ["Mn", "4c", 0.25, 0.25, 0.25], ["Cr", "4b", 0, 0, 0.5], ["Te", "8h", 0, 0.0097, 0.2512], ["Te", "8i", 0.2451, 0.25, 0.5007]], "relaxed_in": "r²SCAN+rVV10", "starting_structure": "a calculated one from the Alexandria database"}, "values": {"mean_charges_e": {"Mn": 0.96, "Cr": 0.98, "Te": -0.73}, "charges_of_unlike_sites_e": {"Mn1": 0.99, "Mn2": 0.94, "Te1": -0.67, "Te2": -0.78}, "mean_basin_volumes_Å3": {"Mn": 13.1, "Cr": 13.0, "Te": 34.9}}, "ground_state": {"method": "r²SCAN+rVV10", "program": "our DFT code", "energy_above_hull_meV_per_atom": 53, "magnetic_order": "ferromagnetic"}, "notes_on_the_results": {"notes": ["The remaining notes are on the crystal's structure and ground state.", "Another structure of this formula, one built by analogy in space group C2/m, lies 24 meV per atom below the crystal."]}, "run_times": {"this_property": ["Our DFT code, r²SCAN+rVV10 single point with Bader charges (14 atoms, 288 k-points, spin-polarised): 2.3 min on 16 vCPUs (Intel Xeon)."]}}